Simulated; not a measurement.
{"formula": "Zn2SiTe4", "space_group": "I-42m", "property": "phonon spectrum", "method": {"name": "harmonic phonons by finite displacements in r²SCAN+rVV10", "program": "The DFT code for the forces and phonopy 4.13 for the interpolation, with our own scripts for the force constants and sums", "known_error": "In our tests of r²SCAN on insulators without moments, the highest optical frequency at Γ, without any longitudinal shift, was typically 1.3% from the measured one (91 crystals) and the entropy at 298 K 1.2% (62), with nine in ten within about 6 and 4%, but one soft polar mode was 30% too low."}, "notes": ["The force constants are from frozen waves at 4 distinct wavevectors, on a superlattice that is at least 12 Å across.", "The LO–TO splitting is from Born charges and ε∞ found by perturbation theory with r²SCAN.", "The optical frequencies at Γ are without the shift of the longitudinal modes.", "The sums over the modes are given whether or not the crystal survives to each temperature, and leave out anharmonicity and thermal expansion.", "An instability between the calculated wavevectors could be missed, as could a weak one to a uniform strain.", "The Debye temperature is that of a Debye spectrum with the same mean frequency, and can lie far from the usual one, which rests on the sound waves.", "The dispersion's lines are in the reciprocal axes of the conventional cell, and run from Γ up to the wave that doubles the primitive cell. A point with * is interpolated, which is least sure for the lowest branches, and can make a real mode imaginary. At ζ = 0 the longitudinal modes have their shift for that direction.", "Wavevectors q are in the reciprocal axes of the conventional cell.", "The values leave out spin–orbit coupling.", "The remaining notes are on the crystal's structure and ground state.", "The gap in r²SCAN+rVV10 is typically 20 to 30% too narrow, by our tests.", "With spin–orbit coupling a gap in r²SCAN+rVV10 is usually too narrow, so it needn't be nearer the real one than the gap without."], "values": {"has_imaginary_modes": false, "highest_frequency_cm-1": 375, "optical_frequencies_at_gamma_cm-1": [60, 60, 75, 83, 83, 107, 110, 130, 152, 168, 168, 179, 180, 180, 188, 319, 356, 356], "highest_longitudinal_frequency_at_gamma_cm-1": 366, "frequencies_at_zone_boundary_cm-1": {"q = (1/2, 1/2, 0)": [36, 45, 51, 53, 54, 64, 76, 77, 112, 116, 139, 146, 168, 175, 178, 180, 181, 187, 324, 361, 375], "q = (1/2, 0, 1/2)": [40, 47, 53, 61, 67, 69, 75, 82, 104, 113, 116, 147, 170, 171, 174, 181, 186, 189, 316, 364, 368], "q = (0, 0, 1)": [51, 51, 56, 57, 57, 66, 66, 76, 88, 103, 143, 148, 168, 168, 177, 182, 182, 195, 330, 372, 372]}, "dispersion_cm-1": {"(ζ, 0, 0)": {"ζ = 0": [0, 0, 0, 60, 61, 75, 83, 83, 107, 110, 130, 152, 168, 169, 179, 180, 188, 192, 319, 356, 366], "ζ = 1/4*": [27, 32, 40, 57, 64, 70, 80, 82, 105, 108, 127, 150, 170, 170, 175, 180, 187, 192, 317, 359, 366], "ζ = 1/2*": [43, 49, 53, 54, 69, 72, 75, 80, 104, 111, 120, 146, 170, 174, 175, 179, 185, 189, 317, 364, 368], "ζ = 3/4*": [51, 53, 55, 58, 63, 65, 67, 78, 96, 108, 134, 143, 169, 177, 177, 180, 184, 188, 324, 369, 371], "ζ = 1": [51, 51, 56, 57, 57, 66, 66, 76, 88, 103, 143, 148, 168, 168, 177, 182, 182, 195, 330, 372, 372]}, "(ζ, ζ, 0)": {"ζ = 0": [0, 0, 0, 60, 61, 75, 83, 83, 107, 110, 130, 152, 168, 169, 179, 180, 188, 192, 319, 356, 366], "ζ = 1/8*": [19, 23, 31, 60, 62, 70, 82, 82, 106, 110, 129, 151, 169, 170, 177, 179, 188, 192, 318, 359, 365], "ζ = 1/4*": [35, 46, 52, 56, 60, 63, 75, 79, 104, 112, 130, 149, 171, 172, 176, 179, 186, 190, 318, 363, 365], "ζ = 3/8*": [41, 48, 52, 55, 56, 66, 66, 80, 107, 115, 136, 147, 170, 174, 178, 178, 183, 188, 322, 361, 372], "ζ = 1/2": [36, 45, 51, 53, 54, 64, 76, 77, 112, 116, 139, 146, 168, 175, 178, 180, 181, 187, 324, 361, 375]}, "(0, 0, ζ)": {"ζ = 0": [0, 0, 0, 60, 60, 75, 83, 83, 107, 110, 130, 152, 168, 168, 180, 180, 188, 192, 330, 356, 356], "ζ = 1/4*": [16, 16, 25, 60, 60, 72, 81, 81, 102, 113, 132, 151, 169, 169, 180, 180, 187, 192, 330, 359, 359], "ζ = 1/2*": [32, 32, 48, 59, 59, 66, 76, 76, 95, 113, 138, 147, 169, 169, 180, 180, 184, 193, 330, 364, 364], "ζ = 3/4*": [44, 44, 57, 57, 59, 67, 70, 70, 90, 108, 144, 145, 168, 168, 179, 181, 181, 194, 330, 370, 370], "ζ = 1": [51, 51, 56, 57, 57, 66, 66, 76, 88, 103, 143, 148, 168, 168, 177, 182, 182, 195, 330, 372, 372]}}, "density_of_states": {"bin_width_cm-1": 20, "percent_of_modes": [0, 3, 17, 17, 2, 9, 5, 5, 16, 13, 0, 0, 0, 0, 0, 2, 3, 0, 9]}, "mean_frequency_cm-1": 147, "mean_frequency_by_element_cm-1": {"Zn": 138, "Si": 321, "Te": 108}, "debye_temperature_of_the_mean_frequency_K": 282, "widest_gap_cm-1": 121, "branch_groups": [{"branches": 12, "range_cm-1": [0, 152], "kinetic_energy_percent": {"Te": 79, "Zn": 19}}, {"branches": 6, "range_cm-1": [168, 195], "kinetic_energy_percent": {"Zn": 62, "Te": 37}}, {"branches": 1, "range_cm-1": [316, 330], "kinetic_energy_percent": {"Si": 89, "Te": 11}}, {"branches": 2, "range_cm-1": [356, 375], "kinetic_energy_percent": {"Si": 89, "Te": 10}}], "zero_point_energy_meV_per_atom": 27.4, "vibrational_free_energy_meV_per_atom": {"50 K": 26, "100 K": 20, "200 K": -5, "298 K": -41, "600 K": -194, "1000 K": -456}, "vibrational_entropy_J_per_K_mol_atoms": {"50 K": 6.8, "100 K": 16.5, "200 K": 30.4, "298 K": 39.6, "600 K": 56.5, "1000 K": 69.1}, "isochoric_heat_capacity_J_per_K_mol_atoms": {"50 K": 10.5, "100 K": 17.4, "200 K": 22.2, "298 K": 23.6, "600 K": 24.6, "1000 K": 24.8}, "isochoric_specific_heat_at_298_K_J_per_g_K": 0.246, "mean_on_site_force_constant_N_per_m": {"Zn": 86, "Si": 184, "Te": 117}, "rms_displacement_along_one_axis_at_298_K_Å": {"Zn": 0.122, "Si": 0.106, "Te": 0.109}, "rms_displacement_along_one_axis_at_0_K_Å": {"Zn": 0.05, "Si": 0.051, "Te": 0.041}, "rms_displacement_by_axis_at_298_K_Å": {"Zn": {"c": 0.124, "perpendicular to c": 0.122}, "Si": {"c": 0.096, "perpendicular to c": 0.111}, "Te": {"c": 0.111, "perpendicular to c": 0.108}}}, "structure": {"cell": {"a": 6.09, "c": 11.241}, "sites": [["Zn", "4d", 0, 0.5, 0.25], ["Si", "2a", 0, 0, 0], ["Te", "8i", 0.2474, 0.2474, 0.3856]], "relaxed_in": "r²SCAN+rVV10", "starting_structure": "a calculated one, made by putting other elements into a structure from the Materials Project or the Crystallography Open Database and relaxing it with the learned potential PET-OMat"}, "ground_state": {"method": "r²SCAN+rVV10", "program": "dft", "energy_above_hull_meV_per_atom": 13, "magnetic_order": "none"}, "notes_on_the_results": {"notes": ["The zone's boundary is listed only where a wave doubles the cell. The softest mode there has 72% of its kinetic energy on Te and 24% on Zn."]}, "run_times": {"this_property": ["r²SCAN+rVV10 single point, 9 runs (7 atoms, 128 k-points): 16 to 27 s each on 4 vCPUs (AMD EPYC), summing to 3.5 min.", "r²SCAN+rVV10 single point, 21 runs (14 atoms, 64 k-points): 13 to 20 s each on 16 vCPUs (AMD EPYC), summing to 5.6 min.", "r²SCAN DFPT permittivity and Born charges with their ground state (7 atoms, 75 k-points, further k-points of its own for the field's response): 59 s on 4 vCPUs (Intel Xeon 6975P-C).", "phonopy, phonon spectrum and thermal properties from given force constants (7 atoms): 2 s on 4 vCPUs (AMD EPYC).", "phonopy, phonon density of states from given force constants (7 atoms): 2 s on 4 vCPUs (AMD EPYC).", "phonopy, phonon dispersion from given force constants (7 atoms): 2 s on 4 vCPUs (AMD EPYC).", "Together these used 1.8 vCPU-hours."]}}